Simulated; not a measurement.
{"reaction": "SiH3(NHtBu) → SiH2 + tBuNH2", "what": "Reductive elimination of H–NHtBu from (tert-butylamino)silane, in the gas", "ligands": {"NHtBu": "tert-butylamido"}, "about": "Each species is calculated as one uncharged molecule in vacuum, in its lowest form found, whatever its form in a real solid, liquid or vapour. Molecules are chosen to fill series, and some have never been made.", "series": ["Reductive elimination of H–NHtBu from MH3(NHtBu), in the gas", "Reductive elimination of H–X from SiH3X, in the gas"], "method": {"program": "The DFT code, in Gaussian basis sets, with all electrons and scalar relativity (X2C).", "structures": "Shapes, conformers and spins were searched with the learned potential OrbMol-v2. The lowest few of each spin were then relaxed in PBE0-D3(BJ), which also gave the harmonic vibrations. That used x2c-TZVPPall on C and H, and the energies' basis on other atoms.", "energies": "Single points on those structures, each with a search for lower electronic states, in x2c-TZVPPall (quadruple zeta from K on) with added diffuse functions, and with no counterpoise correction. Open shells are unrestricted, and so is a singlet where that lowers it. Each species has the spin that is lowest in ωB97M-V, which is the main method. ωB97M(2) is a double hybrid.", "CCSD(T)": "On restricted Hartree–Fock orbitals, in x2c-TZVPPall, plus MP2's change on going to x2c-QZVPPall with added diffuse functions. Hf to Hg instead have cc-pwCVTZ-PP and cc-pwCVQZ-PP, with core potentials. The valence is correlated, with any shells just under it, and the rest is frozen. It isn't extrapolated to a complete basis.", "thermal_terms": "An ideal gas at 1 bar, of rigid rotors with PBE0-D3(BJ)'s unscaled harmonic vibrations. The entropy of modes under about 100 cm⁻¹ is damped by Grimme's formula. Only one conformer counts, so entropies and free energies of floppy molecules are rough. All the methods share these terms, and the spin–orbit shift.", "charges_and_bond_orders": "Intrinsic charges and spin populations come from the DFT code's own form of intrinsic atomic orbitals, and bond orders are Wiberg–Mayer indices in similar orbitals.", "spin_orbit_coupling": "Only degenerate radicals' first-order lowering is counted, from their PBE0 orbitals, or for a free atom from the DFT code's built-in PBE atom."}, "check_against_measurements": "This reaction counts as unchecked, as the check had too few cases like it. On 16 measured enthalpies of reductive elimination (of H2, CH4, SiH4 or a halogen, mostly from groups 13 and 14), ωB97M-V is off by a mean of 11 kJ/mol (3.7%), and passes the marks that were set beforehand.", "check_of_the_search": "Of 139 random reactions that were searched again, with 2.5 times the effort and other random starts, 0 of 263 species and 2 of 32 saddles came out over 4 kJ/mol lower. The largest fall in a barrier was 41 kJ/mol (13%). The reaction enthalpies moved by a mean of 0.1 kJ/mol (0.04%). That leaves out 1 whose repeat hadn't ended.", "products_less_reactants": {"enthalpy_at_298_K_kJ_per_mol": {"ωB97M-V": 267.8, "PBE0-D3(BJ)": 279.2, "r²SCAN-D4": 288.4, "ωB97M(2)": 272.2, "CCSD(T)": 269.4}, "agreement": "The 5 values agree on its sign. They span 21 kJ/mol, or 8% of ωB97M-V's.", "its_parts_kJ_per_mol": {"ωB97M-V electronic energy": 271.8, "spin–orbit shift": 0.0, "PBE0-D3(BJ) zero-point energy": -8.2, "heating to 298 K": 4.2}, "PBE0-D3(BJ)_entropy_at_298_K_J_per_mol_K": 153, "ωB97M-V_Gibbs_energy_at_1_bar_kJ_per_mol": {"298 K": 222, "500 K": 190, "700 K": 159}, "D3(BJ)_dispersion's_part_of_PBE0's_value_kJ_per_mol": 10.5}, "barrier": {"path": "One step, in the reactant's spin, in which a hydrogen moves from the centre to the ligand, which leaves. No other mechanism was searched, and one may be faster.", "search": "It's the lowest found in 24 tries with the learned potential OrbMol-v2, refined in PBE0-D3(BJ). Only the potential's own saddle, which lies close by, was followed downhill to both sides.", "check_against_measurements": "This reaction counts as unchecked, as the check had too few cases like it. A check on 9 measured activation energies (of β-hydride elimination from alkyls of B, Al and Ga, and of the decay of SiH4, Si2H6 and GeH4) missed its marks, as only 5 gave a saddle in PBE0. With ωB97M-V added for such saddles, 9 of the same cases give one, and ωB97M-V is off by a mean of 10 kJ/mol (6.3%), and most on Si2H6, whose saddle lies under its products. Its changes between like molecules are 83% off, and too few are clear for a verdict.", "from_the_separate_reactants_to_the_saddle_without_tunnelling": {"enthalpy_at_298_K_kJ_per_mol": {"ωB97M-V": 286.4, "PBE0-D3(BJ)": 270.3, "r²SCAN-D4": 266.2, "ωB97M(2)": 289.4, "CCSD(T)": 286.2}, "agreement": "The 5 values agree on its sign. They span 23 kJ/mol, or 8% of ωB97M-V's.", "its_parts_kJ_per_mol": {"ωB97M-V electronic energy": 294.6, "spin–orbit shift": 0.0, "PBE0-D3(BJ) zero-point energy": -7.7, "heating to 298 K": -0.5}, "PBE0-D3(BJ)_entropy_at_298_K_J_per_mol_K": -3, "ωB97M-V_Gibbs_energy_at_1_bar_kJ_per_mol": {"298 K": 287, "500 K": 288, "700 K": 288}, "D3(BJ)_dispersion's_part_of_PBE0's_value_kJ_per_mol": -0.5}, "saddle_in_PBE0-D3(BJ)": {"imaginary_wavenumber_cm⁻¹": 1553, "breaking": [{"bond": "Si–H", "length_Å": 1.627, "order": 0.58}, {"bond": "Si–N", "length_Å": 1.865, "order": 0.87}], "forming": [{"bond": "N–H", "length_Å": 1.371, "order": 0.37}], "moving_hydrogen's_intrinsic_charge_e": 0.17, "centre's_intrinsic_charge_e": 0.27, "atoms_Å": "Si 0.000 0.000 0.000; H -0.833 -0.285 1.368; H -0.410 1.346 -0.501; H 1.314 -0.258 -0.688; C -0.422 2.653 2.284; C 0.697 1.638 2.460; C 1.975 2.137 1.801; C 0.922 1.359 3.938; N 0.291 0.368 1.805; H -0.619 2.836 1.227; H -1.342 2.296 2.750; H -0.144 3.601 2.747; H 2.272 3.104 2.212; H 2.796 1.433 1.957; H 1.829 2.257 0.725; H 1.724 0.629 4.081; H 0.012 0.969 4.399; H 1.208 2.272 4.464; H 0.712 -0.435 2.259"}}, "rates": {"method": "Transition-state theory for this one path, with no tunnelling or recrossing. It's capped where the step or its reverse would outrun the collisions of hard spheres 5 Å across. It's the forward rate alone, in the high-pressure limit, so a small molecule at a reactor's pressure can be far slower, and a surface far faster. The rates aren't checked against measurements, and an error of 10 kJ/mol changes one 8-fold at 300 °C. The methods share their entropies, whose error can be tenfold too, and isn't in the spread.", "200 °C": {"log10_of_the_rate_per_s": {"ωB97M-V": -18.8, "PBE0-D3(BJ)": -17.0, "r²SCAN-D4": -16.5, "ωB97M(2)": -19.1, "CCSD(T)": -18.7}, "spread_across_methods_in_powers_of_ten": 2.6, "in_ωB97M-V": {"set_by": "the saddle", "ΔH_kJ_per_mol": 286, "log10_of_the_prefactor_of_exp(−ΔH/RT)_per_s": 12.8}}, "300 °C": {"log10_of_the_rate_per_s": {"ωB97M-V": -13.2, "PBE0-D3(BJ)": -11.7, "r²SCAN-D4": -11.3, "ωB97M(2)": -13.4, "CCSD(T)": -13.1}, "spread_across_methods_in_powers_of_ten": 2.1, "in_ωB97M-V": {"set_by": "the saddle", "ΔH_kJ_per_mol": 285, "log10_of_the_prefactor_of_exp(−ΔH/RT)_per_s": 12.8}}, "400 °C": {"log10_of_the_rate_per_s": {"ωB97M-V": -9.2, "PBE0-D3(BJ)": -8.0, "r²SCAN-D4": -7.6, "ωB97M(2)": -9.5, "CCSD(T)": -9.2}, "spread_across_methods_in_powers_of_ten": 1.8, "in_ωB97M-V": {"set_by": "the saddle", "ΔH_kJ_per_mol": 285, "log10_of_the_prefactor_of_exp(−ΔH/RT)_per_s": 12.9}}}, "species": [{"species": "SiH3(NHtBu)", "name": "(tert-butylamino)silane", "formula": "C4H13NSi", "spin": "singlet", "starts_relaxed": {"by the learned potential": 24, "by DFT, until clearly higher": 2}, "in_PBE0-D3(BJ)": {"bonds_to_the_centre": [{"ligand": "H", "count": 3, "distances_Å": {"Si–H": 1.485}, "bond_order": 0.96, "relaxed_force_constant_N_per_m": 283, "ligand's_intrinsic_charge_e": -0.12}, {"ligand": "NHtBu", "count": 1, "distances_Å": {"Si–N": 1.718}, "bond_order": 0.91, "relaxed_force_constant_N_per_m": 405, "ligand's_intrinsic_charge_e": -0.33}], "angles_degrees": {"H–Si–H": [106, 109], "H–Si–N": [106, 112, 115]}, "centre's_charge_e": {"intrinsic": 0.78, "Bader": 2.83}, "dipole_moment_D": 1.35, "highest_filled_level_eV": -6.73, "orbital_gap_eV": 6.46, "zero_point_energy_kJ_per_mol": 428.8, "entropy_at_298_K_J_per_mol_K": 378, "strongest_harmonic_infrared_bands_[cm⁻¹,km/mol]": [[952, 169], [990, 127], [2163, 141], [2208, 105], [2223, 123]], "atoms_Å": "Si 0.000 0.000 0.000; H 0.059 -1.471 -0.198; H -1.410 0.459 -0.109; H 0.743 0.661 -1.115; C -0.008 2.617 1.687; C 1.007 1.578 2.145; C 2.410 2.004 1.708; C 0.958 1.452 3.663; N 0.653 0.285 1.563; H 0.007 2.736 0.600; H -1.017 2.331 1.987; H 0.222 3.589 2.124; H 2.686 2.968 2.141; H 3.149 1.266 2.027; H 2.463 2.088 0.621; H 1.663 0.690 4.009; H -0.042 1.162 3.989; H 1.225 2.395 4.144; H 1.192 -0.473 1.953"}}, {"species": "SiH2", "name": "silylene", "formula": "H2Si", "spin": "singlet", "spins_tried": ["singlet", "triplet"], "starts_relaxed": {"by the learned potential": 14, "by DFT, until clearly higher": 6}, "in_PBE0-D3(BJ)": {"bonds_to_the_centre": [{"ligand": "H", "count": 2, "distances_Å": {"Si–H": 1.525}, "bond_order": 0.98, "relaxed_force_constant_N_per_m": 239, "ligand's_intrinsic_charge_e": -0.12}], "angles_degrees": {"H–Si–H": [91]}, "centre's_charge_e": {"intrinsic": 0.23, "Bader": 1.36}, "dipole_moment_D": 0.16, "highest_filled_level_eV": -6.89, "orbital_gap_eV": 3.77, "zero_point_energy_kJ_per_mol": 30.5, "entropy_at_298_K_J_per_mol_K": 208, "strongest_harmonic_infrared_bands_[cm⁻¹,km/mol]": [[1009, 74], [2042, 479]], "atoms_Å": "Si 0.000 0.000 0.000; H -1.239 -0.856 0.246; H 0.580 -1.053 -0.939"}}, {"species": "tBuNH2", "name": "tert-butylamine", "formula": "C4H11N", "smiles": "CC(C)(C)N", "spin": "singlet"}], "run_times": ["search over shapes, conformers and spins, with the learned potential OrbMol-v2, 3 runs (3 to 19 atoms): 11 to 44 s each on 4 vCPUs (AMD EPYC, Intel Xeon).", "PBE0-D3(BJ) relaxations and vibrations, in the DFT code (19 atoms): 97 s on 8 vCPUs (AMD EPYC).", "single points in four functionals, with PBE0's charges and bond orders, in the DFT code, 2 runs (19 atoms): 82 to 94 s each on 8 vCPUs (AMD EPYC).", "PBE0-D3(BJ) relaxations and vibrations, in the DFT code, 2 runs (3 to 16 atoms): 23 to 31 s each on 4 vCPUs (AMD EPYC, Intel Xeon).", "single points in four functionals, with PBE0's charges and bond orders, in the DFT code, 2 runs (3 to 16 atoms): 11 to 60 s each on 4 vCPUs (AMD EPYC).", "CCSD(T) in a triple-zeta basis, and MP2 in a quadruple-zeta one, in the DFT code, 3 runs (16 to 19 atoms): 29 to 196 s each on 16 vCPUs (AMD EPYC).", "CCSD(T) in a triple-zeta basis, and MP2 in a quadruple-zeta one, in the DFT code (3 atoms): 5 s on 4 vCPUs (AMD EPYC).", "search for the saddle point, with the learned potential OrbMol-v2 (19 atoms): 374 s on 4 vCPUs (AMD EPYC).", "PBE0-D3(BJ) saddle search and vibrations, in the DFT code (19 atoms): 87 s on 8 vCPUs (AMD EPYC)."]}